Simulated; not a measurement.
{"formula": "Sr3InAlSn2", "space_group": "Imm2", "property": "relaxed structure and formation energy", "method": {"name": "r²SCAN", "program": "dft", "known_error": "On alloys and other crystals with few anions or none in our tests, it missed measured formation enthalpies by 0.05 eV per atom and volumes by 1.5% on average. Its competing phases and elements may have used any of our builds. Put on one zero, their energies agreed within 0.13 meV per atom in nine of ten, but about one magnetic run in fifty ended in another state."}, "notes": ["A learned potential took the relaxation's first steps, and DFT finished it. No distortion of lower symmetry was looked for, except any that an order of spins or orbitals brings, so the crystal may be unstable against one.", "The values with spin–orbit coupling rest on a further run, with no atom moved. All the others leave it out.", "The hull is built from a list of measured and predicted phases of these elements, in the same method. Most of those were relaxed by a learned potential and then loosely by DFT, which in a few left the potential's cell as it was.", "The states at the Fermi level are averaged over about 0.1 eV.", "A label such as Sr1 counts that element's sites, in the structure's order.", "Our list of phases has no other structure of this formula, so none was compared.", "r²SCAN puts grey tin, the reference for Sn, about 0.1 eV per atom too far below white tin, the metal (against the real difference in Mehl et al., arXiv:2010.07168). So a metal's formation energy can be about 0.1 eV too high for each Sn atom, as our fit to measured intermetallics also finds, with a wide scatter. That changes its energy above the hull only where elemental Sn is a competing phase."], "structure": {"cell": {"a": 4.552, "b": 5, "c": 20.284}, "sites": [["Sr", "2a", 0, 0, 0], ["Sr", "2a", 0, 0, 0.3661], ["Sr", "2b", 0, 0.5, 0.6813], ["In", "2b", 0, 0.5, 0.2448], ["Al", "2b", 0, 0.5, 0.1155], ["Sn", "2a", 0, 0, 0.5408], ["Sn", "2a", 0, 0, 0.8293]], "relaxed_in": "r²SCAN", "before_relaxation": {"source": "a calculated one from the Open Quantum Materials Database", "space_group": "Imm2", "cell": {"a": 4.553, "b": 4.964, "c": 20.297}, "sites": [["Sr", "2a", 0, 0, 0], ["Sr", "2a", 0, 0, 0.3669], ["Sr", "2b", 0, 0.5, 0.681], ["In", "2b", 0, 0.5, 0.2449], ["Al", "2b", 0, 0.5, 0.1152], ["Sn", "2a", 0, 0, 0.5399], ["Sn", "2a", 0, 0, 0.8307]]}}, "values": {"formation_energy_eV_per_atom": -0.655, "energy_above_hull_meV_per_atom": 14, "cohesive_energy_eV_per_atom": 3.21, "band_gap_eV": 0.0, "states_at_fermi_level_per_eV_per_atom": 0.28, "unenhanced_sommerfeld_coefficient_mJ_per_K2_per_mol_of_atoms": 0.65, "density_g_per_cm3": 4.62, "volume_Å3_per_atom": 32.98, "magnetic_order": "none", "formation_energy_with_spin_orbit_eV_per_atom": -0.657, "band_gap_with_spin_orbit_eV": 0.0, "states_at_fermi_level_with_spin_orbit_per_eV_per_atom": 0.28, "dimensions_of_bonding": 3, "is_polar": true, "nearest_neighbours_Å": {"In–Al": 2.62, "Al–Sn": 2.73, "In–Sn": 2.85, "Sr–Al": 3.43, "Sr–Sn": 3.46, "Sr–In": 3.51}, "neighbours": {"Sr1": "2 Al at 3.43 Å, 5 Sn (1 at 3.46 and 4 at 3.48 Å) and 6 Sr (2 at 4.32 and 4 at 4.34 Å)", "Sr2": "5 Sn (4 at 3.46 and 1 at 3.54 Å), 2 In at 3.51 Å and 6 Sr (4 at 4.34 and 2 at 4.39 Å)", "Sr3": "4 In at 3.62 Å, 4 Al at 3.63 Å, 4 Sn (2 at 3.79 and 2 at 3.91 Å) and 4 Sr (2 at 4.32 and 2 at 4.39 Å)", "In": "1 Al at 2.62 Å, 2 Sn at 2.85 Å and 6 Sr (2 at 3.51 and 4 at 3.62 Å)", "Al": "1 In at 2.62 Å, 2 Sn at 2.73 Å and 6 Sr (2 at 3.43 and 4 at 3.63 Å)", "Sn1": "2 Al at 2.73 Å (113° apart) and 7 Sr (4 at 3.48, 1 at 3.54 and 2 at 3.79 Å)", "Sn2": "2 In at 2.85 Å (106° apart) and 7 Sr (5 at 3.46 and 2 at 3.91 Å)"}, "lowest_mixture_of_other_formulas": [{"formula": "Sr3Al2Sn2", "space_group": "Immm", "share_of_atoms": 0.5, "formation_energy_eV_per_atom": -0.617, "structure_is_from": "the Materials Project"}, {"formula": "SrSn", "space_group": "Cmcm", "share_of_atoms": 0.286, "formation_energy_eV_per_atom": -0.795, "structure_is_from": "the Materials Project"}, {"formula": "SrIn2", "space_group": "P6_3/mmc", "share_of_atoms": 0.214, "formation_energy_eV_per_atom": -0.621, "structure_is_from": "the Materials Project"}], "energy_above_that_mixture_meV_per_atom": 14}, "notes_on_the_results": {"notes": ["The formation energy is relative to fcc Sr (ferromagnetic in r²SCAN, unlike the real metal; the moments lower that metal by about 8 meV per Sr atom), tetragonal In, fcc Al and grey Sn.", "No moments survive from a start with parallel spins.", "Its electrons could fill whole bands, but these overlap the next by at least 1.43 eV."]}, "run_times": {"relaxation_and_ground_state": ["The learned potential PET-MAD, first guess at the structure, which DFT may not use (7 atoms): 22 s on 4 vCPUs (AMD EPYC).", "r²SCAN single point, 4 runs (7 atoms): from 10 s (144 k-points, light settings) to 38 s (384 k-points) on 4 vCPUs (AMD EPYC), summing to 82 s.", "r²SCAN relaxation (7 atoms, 160 k-points, 6 steps): 15 s on 16 vCPUs (AMD EPYC).", "r²SCAN single point with band energies (7 atoms, 200 k-points, bands at 220 k-points): 11 s on 16 vCPUs (AMD EPYC).", "r²SCAN single point with density of states (7 atoms, 144 k-points, 1,152-point k-mesh for the density of states): 11 s on 16 vCPUs (AMD EPYC).", "r²SCAN+SOC single point with density of states (7 atoms, 144 k-points, 1,152-point k-mesh for the density of states): 46 s on 16 vCPUs (Intel Xeon).", "Together these used 29 vCPU-minutes."]}}